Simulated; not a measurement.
{"formula": "Ta3TeI7", "space_group": "P6_3mc", "property": "band gap", "method": {"name": "HSE06, without phonons or spin–orbit coupling, but for the values that name the coupling", "program": "dft", "known_error": "We have no test on such crystals, and in our tests on other compounds of early transition metals HSE06 was usually wider than the measured gap, mostly an edge of absorption, by 0.4 to 1.0 eV."}, "notes": ["The change that spin–orbit coupling makes to the gap is from HSE06 made self-consistent with it."], "values": {"band_gap_eV": 1.21, "gap_type": "direct", "valence_top_at": "Γ", "conduction_bottom_at": "Γ", "least_direct_gap_eV": 1.21, "band_gap_with_spin_orbit_eV": 1.12, "least_direct_gap_with_spin_orbit_eV": 1.12}, "structure": {"cell": {"a": 7.62, "c": 14.027}, "sites": [["Ta", "6c", 0.1303, 0.8697, 0], ["Te", "2a", 0, 0, 0.1492], ["I", "2b", "1/3", "2/3", 0.8954], ["I", "6c", 0.1692, 0.8308, 0.3686], ["I", "6c", 0.4984, 0.5016, 0.6092]], "relaxed_in": "r²SCAN+rVV10", "starting_structure": "a calculated one from the Materials Project"}, "ground_state": {"method": "r²SCAN+rVV10", "program": "dft", "energy_above_hull_meV_per_atom": 0, "band_gap_eV": 0.71, "band_gap_with_spin_orbit_eV": 0.65, "magnetic_order": "none"}, "run_times": {"this_property": ["HSE06 single point with band energies (22 atoms, 32 k-points, bands at 3 k-points): 1.9 min on 32 vCPUs (Intel Xeon).", "HSE06 single point (22 atoms, 18 k-points): 41 s on 32 vCPUs (Intel Xeon).", "HSE06+SOC single point (22 atoms, 18 k-points): 5.9 min on 32 vCPUs (Intel Xeon).", "Together these used 4.5 vCPU-hours."]}}